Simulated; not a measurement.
{"formula": "Ni14ZnGa", "space_group": "Amm2", "property": "electric field gradients and quadrupole couplings", "method": {"name": "r²SCAN", "program": "our DFT code", "known_error": "In our tests on 74 crystals, none a known magnet or with a U, 83 quadrupole couplings lay typically 10% from the measured ones, but small ones can be far off, and in four salts with nearly degenerate d orbitals Fe's Mössbauer splittings were mostly 1.6 to 3 times too large."}, "notes": ["The gradients are for atoms at rest. Vzz is the tensor's principal value of largest size. A coupling is the size of eQVzz/h, for the isotope's tabulated quadrupole moment Q (Stone, IAEA, INDC(NDS)-0833, 2021). A site's number counts its element's sites in the structure's order.", "The gradients are those of the magnetic state, whose order, uneven filling of the orbitals or slight distortion can give a site a gradient or an asymmetry that the structure's symmetry forbids. Where it makes a site's atoms differ, the largest is given. An NQR line leaves out the hyperfine field of that order, which would split it.", "The remaining notes are on the crystal's structure and ground state.", "r²SCAN can give a metal moments that are too large, or that the real one lacks, and can choose the wrong order."], "caution": "Some of these results are doubtful; see the notes after them.", "structure": {"cell": {"a": 8.117, "b": 4.999, "c": 8.526}, "sites": [["Ni", "2a", 0, 0, 0.0001], ["Ni", "2a", 0, 0, 0.5002], ["Ni", "4c", 0.2468, 0, 0.1677], ["Ni", "4c", 0.2479, 0, 0.6676], ["Ni", "4d", 0, 0.2497, 0.7496], ["Ni", "4e", 0.5, 0.2497, 0.0868], ["Ni", "8f", 0.2467, 0.2498, 0.9186], ["Zn", "2b", 0.5, 0, 0.3377], ["Ga", "2b", 0.5, 0, 0.838]], "relaxed_in": "r²SCAN", "starting_structure": "a calculated one from the Alexandria database"}, "values": {"sites": {"Ni1": {"Vzz_1e21_V_per_m2": 1.36, "asymmetry": 0.65, "isotope": "61Ni", "quadrupole_coupling_size_MHz": 5.34, "highest_NQR_line_MHz": 2.85}, "Ni2": {"Vzz_1e21_V_per_m2": 1.77, "asymmetry": 0.54, "isotope": "61Ni", "quadrupole_coupling_size_MHz": 6.94, "highest_NQR_line_MHz": 3.63}, "Ni3": {"Vzz_1e21_V_per_m2": -1.21, "asymmetry": 0.28, "isotope": "61Ni", "quadrupole_coupling_size_MHz": 4.72, "highest_NQR_line_MHz": 2.39}, "Ni4": {"Vzz_1e21_V_per_m2": -0.88, "asymmetry": 0.14, "isotope": "61Ni", "quadrupole_coupling_size_MHz": 3.46, "highest_NQR_line_MHz": 1.74}, "Ni5": {"Vzz_1e21_V_per_m2": -0.92, "asymmetry": 0.82, "isotope": "61Ni", "quadrupole_coupling_size_MHz": 3.59, "highest_NQR_line_MHz": 1.98}, "Ni6": {"Vzz_1e21_V_per_m2": -0.92, "asymmetry": 0.27, "isotope": "61Ni", "quadrupole_coupling_size_MHz": 3.61, "highest_NQR_line_MHz": 1.83}, "Ni7": {"Vzz_1e21_V_per_m2": -1.34, "asymmetry": 0.43, "isotope": "61Ni", "quadrupole_coupling_size_MHz": 5.26, "highest_NQR_line_MHz": 2.71}, "Zn": {"Vzz_1e21_V_per_m2": 2.88, "asymmetry": 0.38, "isotope": "67Zn", "quadrupole_coupling_size_MHz": 8.49, "highest_NQR_line_MHz": 2.48}, "Ga": {"Vzz_1e21_V_per_m2": 3.09, "asymmetry": 0.4, "Vzz_axis": "along b (towards a neighbouring Zn)", "isotope": "69Ga", "quadrupole_coupling_size_MHz": 12.8, "highest_NQR_line_MHz": 6.57}}}, "ground_state": {"method": "r²SCAN", "program": "our DFT code", "energy_above_hull_meV_per_atom": 48, "magnetic_order": "ferromagnetic"}, "notes_on_the_results": {"notes": ["By Löwdin's projections, Ga's p orbital along the axis of Vzz holds 0.99 electrons, and the two across it 0.99 each on average. These counts move charge from anions to cations, so they compare only between sites with like neighbours, and to about 0.03 electron. In our tests an imbalance of under 0.2 electron followed the gradient poorly.", "The gradient at Ni1, Ni2, Ni3, Ni4, Ni5, Ni6 and Ni7 is less sure than the known error says. In our repeats of gradients over 0.3 × 10²¹ V/m² that passed our other checks, our DFT code's and VASP's sizes differed by over a quarter at 17 of 48 sites of Ni and 12 of 44 of Ir, against 4% of all others.", "At Ni1, Ni2, Ni3, Ni4, Ni5, Ni6, Ni7 and Zn, a coarser mesh of k-points may change the gradient by up to a quarter, or by 0.04 × 10²¹ V/m² where it is small.", "Where the asymmetry is near 1, Vzz's sign and axis say little."]}, "run_times": {"this_property": ["Our DFT code, r²SCAN single point with electric field gradients, 2 runs (16 atoms, spin-polarised): 4.0 min (480 k-points) and 9.0 min (1,080 k-points) on 16 vCPUs (Intel Xeon).", "Our DFT code, r²SCAN single point (16 atoms, 1,296 k-points, spin-polarised): 12 min on 16 vCPUs (Intel Xeon).", "Together these used 6.6 vCPU-hours."]}}